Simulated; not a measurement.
{"formula": "ScAlF6", "space_group": "R-3", "property": "elastic stiffness", "method": {"name": "r²SCAN, from the stresses under strains of about 1% with the atoms relaxed, at 0 K", "program": "dft", "known_error": "In our tests of r²SCAN on semiconductors and insulators without moments, the bulk modulus was typically 6% from the measured one (167 crystals), and the shear modulus 4%, mostly too high (57)."}, "notes": ["The constants are the independent ones, in Voigt's notation, with x along a and y in the plane of a and b.", "The first three moduli are a polycrystal's, as Hill's means of Reuss's and Voigt's bounds, and they give the sound speeds and the Debye temperature. The hydrostatic bulk modulus is a single crystal's, in the limit of zero pressure. The minimum conductivity is Cahill's estimate of what vibrations alone would carry in the same solid fully disordered, at high temperature, and isn't the crystal's.", "An elastically stable crystal can still have unstable vibrations.", "The remaining notes are on the crystal's structure and ground state.", "The gap of a halide in r²SCAN is typically 25 to 35% too narrow, by our tests."], "caution": "Some of these results are doubtful; see the notes after them.", "structure": {"cell": {"a": 5.223, "c": 13.234}, "sites": [["Sc", "3a", 0, 0, 0], ["Al", "3b", 0, 0, 0.5], ["F", "18f", 0.0195, 0.4344, 0.2454]], "relaxed_in": "r²SCAN", "starting_structure": "a calculated one from the Alexandria database"}, "values": {"bulk_modulus_GPa": 20.9, "shear_modulus_GPa": 38.6, "young_modulus_GPa": 71.7, "poisson_ratio": -0.07, "elastically_stable": true, "elastic_constants_GPa": {"C11": 66.8, "C12": -35.9, "C13": 18.0, "C33": 104, "C44": 52.3, "C14": -25.4, "C15": -5.6}, "density_g_per_cm3": 2.96, "hydrostatic_bulk_modulus_GPa": 15.4, "bulk_modulus_bounds_GPa": [15.4, 26.4], "shear_modulus_bounds_GPa": [30.3, 47.0], "universal_anisotropy_index": 3.5, "bulk_over_shear_modulus": 0.54, "young_moduli_along_x_y_z_GPa": [37.3, 37.3, 82.5], "linear_compressibilities_along_x_y_z_per_TPa": [33.5, 33.5, -2.0], "longitudinal_sound_speed_km_per_s": 4.94, "transverse_sound_speed_km_per_s": 3.61, "mean_sound_speed_km_per_s": 3.9, "debye_temperature_K": 493, "minimum_lattice_thermal_conductivity_W_per_m_K": 1.2}, "ground_state": {"method": "r²SCAN", "program": "dft", "energy_above_hull_meV_per_atom": 0, "magnetic_order": "none"}, "notes_on_the_results": {"notes": ["The crystal is so anisotropic that its polycrystal's moduli are only a rough guide."]}, "run_times": {"this_property": ["r²SCAN relaxation in a fixed cell for the elastic constants, 4 runs (8 atoms, 6×6×6 k-mesh, 4 steps): 10 to 16 s each on 16 vCPUs (AMD EPYC), summing to 50 s.", "r²SCAN relaxation in a fixed cell for the elastic constants (8 atoms, 6×6×6 k-mesh, 3 steps): 9 s on 4 vCPUs (AMD EPYC).", "Together these used 14 vCPU-minutes."]}}